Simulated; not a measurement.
{"formula": "KLiGeCl4", "space_group": "P2_1/m", "property": "effective masses", "method": {"name": "r²SCAN+rVV10 without spin–orbit coupling or phonons, as the bare bands' conductivity masses, averaged over each edge's carriers at 300 K", "program": "The DFT code and BoltzTraP2 26.3.1", "known_error": "In our tests against HSE06 with spin–orbit coupling, r²SCAN's mean masses were 8% off for the electrons of 12 semiconductors and 13% off for the holes of nine, which were mostly too light."}, "notes": ["A carrier's mass is the harmonic mean over directions.", "The distance to the next band is the least at one k-point, among the states within 0.1 eV of the edge.", "Values are capped at 50 mₑ. A heavier mass is only rough, and the interpolation's noise can make it far too light.", "Coordinates of k are in the reciprocal axes of the conventional cell.", "The remaining notes are on the crystal's structure and ground state.", "The gap of a halide in r²SCAN+rVV10 is typically 25 to 35% too narrow, by our tests."], "caution": "The crystal's structure or ground state is in some doubt; see the notes after the results.", "structure": {"cell": {"a": 5.633, "b": 6.819, "c": 10.03, "beta": 114.44}, "sites": [["K", "2e", 0.1842, 0.25, 0.4285], ["Li", "2e", 0.7405, 0.25, 0.8046], ["Ge", "2e", 0.3875, 0.25, 0.0599], ["Cl", "2e", -0.033, 0.25, 0.0701], ["Cl", "2e", 0.812, 0.25, 0.5995], ["Cl", "4f", 0.5659, 0.0092, 0.2374]], "relaxed_in": "r²SCAN+rVV10", "starting_structure": "a calculated one from the Alexandria database"}, "values": {"electron_mass_mₑ": 0.85, "electron_masses_by_direction_mₑ": {"along a": 0.29, "along b": 13, "normal to the ab plane": "over 50"}, "electron_density_of_states_mass_mₑ": 4.0, "effective_density_of_conduction_states_at_300_K_per_cm3": 2e+20, "conduction_bottom_at": "zone-boundary point k = (0.5, 0, 0)", "distance_to_the_next_conduction_band_eV": 0.0, "hole_mass_mₑ": 2.0, "hole_masses_by_direction_mₑ": {"along a": 0.89, "along b": 4.2, "normal to the ab plane": 6.6}, "hole_density_of_states_mass_mₑ": 2.5, "effective_density_of_valence_states_at_300_K_per_cm3": 1e+20, "valence_top_at": "zone-boundary point k = (0.5, 0, 0)", "distance_to_the_next_valence_band_eV": 0.26}, "ground_state": {"method": "r²SCAN+rVV10", "program": "dft", "energy_above_hull_meV_per_atom": 65, "magnetic_order": "none"}, "notes_on_the_results": {"notes": ["Electrons, whose edge lies at the zone-boundary point k = (0.5, 0, 0): 0.29 mₑ along a, 13.4 along b and 84 normal to the ab plane, with a harmonic mean of 0.85. Their density-of-states mass, with all bands and valleys, is 3.98 mₑ. At the edge's own wavevector, the next band lies 0.04 eV higher. Among the states within 0.1 eV of the edge, that vertical distance falls to zero.", "The remaining notes are on the crystal's structure and ground state.", "The crystal's relaxation moved far from the starting structure."]}, "run_times": {"this_property": ["r²SCAN+rVV10 single point with band energies, 6 runs (14 atoms, 30 k-points): from 6 s (bands at 52 k-points) to 29 s (bands at 262 k-points) on 16 vCPUs (Intel Xeon), summing to 1.9 min.", "BoltzTraP2, band interpolation and Boltzmann transport (14 atoms, 5 bands, 703 irreducible k-points): 17 s on 4 vCPUs (Intel Xeon).", "Together these used 31 vCPU-minutes."]}}